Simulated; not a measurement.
{"formula": "Cr2WF8", "space_group": "P-1", "property": "band gap and magnetic moments under pressure", "method": {"name": "r²SCAN+U (U = 1 eV on Cr and 3 eV on W), from cells of slightly less and more volume with the shape and atoms relaxed, at 0 K", "program": "dft", "known_error": "In our tests of r²SCAN on nine mostly stiff crystals without moments, the gap's dE/d ln V was on average 1.0 eV from the measured one and its dE/dP 7 meV per GPa, though a soft crystal's error per GPa can be many times that, and those tests say nothing of a magnet's slopes."}, "notes": ["The slopes leave out spin–orbit coupling, which can change them.", "The remaining notes are on the crystal's structure and ground state.", "The gap in r²SCAN+U may be too narrow, but a U on Mo or W can also open a gap in a crystal that is really a metal.", "The magnetic orders were compared without spin–orbit coupling, which is strong on W, and can change which is lowest.", "r²SCAN+U can choose the wrong magnetic order, or give one to a crystal that really has none."], "caution": "Some of these results are doubtful; see the notes after them.", "values": {"gap_slope_with_pressure_meV_per_GPa": null, "gap_slope_with_log_volume_eV": null, "least_direct_gap_slope_with_log_volume_eV": null, "log_moment_slope_with_log_volume": 0.05, "hydrostatic_bulk_modulus_GPa": 55.9}, "structure": {"cell": {"a": 4.01, "b": 5.866, "c": 6.536, "alpha": 68.66, "beta": 87.91, "gamma": 88.51}, "sites": [["Cr", "2i", 0.2386, 0.3516, 0.3919], ["W", "1a", 0, 0, 0], ["F", "2i", 0.2319, 0.1049, 0.6984], ["F", "2i", 0.2438, 0.6898, 0.1423], ["F", "2i", 0.2618, 0.6368, 0.6028], ["F", "2i", 0.2535, 0.1806, 0.1366]], "relaxed_in": "r²SCAN+U (U = 1 eV on Cr and 3 eV on W)", "starting_structure": "a calculated one from the Alexandria database"}, "ground_state": {"method": "r²SCAN+U", "program": "dft", "energy_above_hull_meV_per_atom": 191, "band_gap_eV": 1.33, "band_gap_with_spin_orbit_eV": 1.33, "magnetic_order": "antiferromagnetic"}, "notes_on_the_results": {"notes": ["With 2% less and more volume (steps of 0.02 in ln V), and the shape and atoms relaxed, in the same magnetic order, the pressure changes by +1.13 and −1.10 GPa, which is a bulk modulus of 55.9 GPa. Each 1% of volume changes a by 0.22%, b by 1.10% and c by −0.22%, and the angles too.", "The r²SCAN+U gap changes by −7 meV when squeezed and by +36 meV when stretched. Those make no single slope. The squeezed side alone gives a dE/d ln V of 0.33 eV and the stretched side 1.79, and neither counts as a result.", "The least direct gap changes by −6 meV when squeezed and by +34 meV when stretched. Those make no single slope. The squeezed side alone gives a dE/d ln V of 0.28 eV and the stretched side 1.71, and neither counts as a result.", "The integral of the spin density's size, which is 0.90 μB per atom, changes by −0.09% when squeezed and by +0.12% when stretched, so d ln m/d ln V is 0.05.", "The remaining notes are on the crystal's structure and ground state.", "The lowest calculated mixture of competing phases rests on the fitted energy of W, with which that metal's compounds are usually off by 0.1 eV for each of its atoms, and seldom by over 0.3. Alloys and other metal-rich compounds of W are left out in r²SCAN+U, and one of them might lower the mixture."]}, "run_times": {"this_property": ["r²SCAN+U relaxation in a fixed cell, 11 runs (22 atoms, 150 k-points, spin-polarised): from 36 s (2 steps) to 1.8 min (5 steps) on 16 vCPUs, summing to 13 min.", "r²SCAN+U single point with band energies, 3 runs (22 atoms, 150 k-points, spin-polarised): from 27 s (bands at 38 k-points) to 32 s (bands at 71 k-points) on 16 vCPUs, summing to 89 s.", "Together these used 3.7 vCPU-hours."]}}